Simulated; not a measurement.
{"formula": "MgRhPt2B", "space_group": "P4/mmm", "property": "orbital make-up of the electronic states", "method": {"name": "r²SCAN, with Löwdin's projections of the states", "program": "our DFT code", "known_error": "In our tests on 61 crystals, our DFT code and VASP agreed within 0.05 eV on a centre and 1 point on a share nine times in ten, but another choice of orbitals often changes a share by 10 to 60% of itself, and typically moves a centre by 0.1 eV, or by 0.3 for an early metal's d and 0.7 for a metal's p."}, "notes": ["Our DFT code projects the states on free atoms' orbitals, made orthogonal by Löwdin's method, and our own script averages over energy, so counts and shares are approximate.", "A shell's centre is the mean energy of the middle 80% of its filled states, over all its element's atoms, and its marks are the means around their 10% and 90% points. Its count includes its share of the bonds, so a formally empty shell has one too.", "Energies are from the Fermi level, and states are counted down to −12 eV, or −17 for B 2p. A shell may have gaps between its marks, so its centre is a mean and needn't be a level. Weight in a distant band can pull a mark far out, and the centre too.", "Densities of states are of both spins, and are converged to about 5%, except beside narrow peaks and in dips. Those at the Fermi level are averaged over about 0.1 eV, so beside a steep edge they take in its tail.", "The rest of the states lies in shells that aren't named, such as most elements' outer s, or in no orbital, as between the atoms. Most metals' empty p shells aren't projected on, so their neighbours' counts and shares take in part of that weight.", "These states are calculated without spin–orbit coupling, which would split Pt 5d."], "structure": {"cell": {"a": 4.152, "c": 4.094}, "sites": [["Mg", "1a", 0, 0, 0], ["Rh", "1c", 0.5, 0.5, 0], ["Pt", "2e", 0, 0.5, 0.5], ["B", "1d", 0.5, 0.5, 0.5]], "relaxed_in": "r²SCAN", "starting_structure": "a calculated one from the Alexandria database"}, "values": {"filled_shells": {"Rh 4d": {"electrons_per_atom": 8.5, "centre_eV": -2.44, "lower_mark_eV": -5.5, "upper_mark_eV": -0.8}, "Pt 5d": {"electrons_per_atom": 9.0, "centre_eV": -3.69, "lower_mark_eV": -6.2, "upper_mark_eV": -1.3}, "B 2p": {"electrons_per_atom": 2.6, "centre_eV": -5.5, "lower_mark_eV": -7.8, "upper_mark_eV": -1.9}}, "states_at_the_fermi_level_per_eV_per_atom": 0.062, "mean_states_per_eV_per_atom_in_ranges_from_the_fermi_level": {"−1.5 to 0 eV": 0.77, "−0.3 to 0 eV": 0.17, "0 to 0.3 eV": 0.06, "0 to 1.5 eV": 0.31}, "shares_at_the_fermi_level_percent": {"Rh 4d": 51, "Pt 5d": 39, "B 2p": 3, "the rest": 8}, "states_at_the_fermi_level_per_eV_per_atom_of_its_element": {"Rh 4d": 0.16, "Pt 5d": 0.06, "B 2p": 0.008}}, "ground_state": {"method": "r²SCAN", "program": "our DFT code", "energy_above_hull_meV_per_atom": 74, "magnetic_order": "none"}, "notes_on_the_results": {"notes": ["Within 1.5 eV of the Fermi level the density of states, per eV and atom and averaged over about 0.1 eV, is highest (1.35) at −1.25 eV. It stays above half of that from −2.03 to −0.43 eV, which reaches beyond those 1.5 eV. Within 1.5 eV of the Fermi level it is lowest (0.039) at +0.10 eV."]}, "run_times": {"this_property": ["Our DFT code, r²SCAN single point with density of states (5 atoms, 9×9×9 k-mesh, 16×16×16 k-mesh for the density of states): 21 s on 4 vCPUs (AMD EPYC)."]}}